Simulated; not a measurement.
{"formula": "C12H10Ho2O16", "space_group": "P-1", "property": "point defect", "of": {"defect": "O vacancy", "site": ["O", "2i", 0.0225, 0.8223, 0.5105]}, "method": {"name": "r²SCAN+rVV10 supercell at one k-point, searched from several starting structures in PBEsol, corrected for its size, and set against HSE06's band edges", "program": "VASP 6.6.1, with our DFT code for the band edges and the permittivity, and pydefect 0.10.1 for the correction", "known_error": "Seven anion vacancies' levels were 0.6 eV from measured ones on average; formation energies were 0.5 eV off for Schottky and Frenkel pairs, nearly all in halides, and a like calculation of neutral oxygen vacancies was 0.8 eV off."}, "notes": ["Only the nearest neighbours are listed, so longer bonds may be left out.", "The remaining notes are on the crystal's structure and ground state.", "Ho is calculated as trivalent, with its 4f electrons held in the core, so their moment and levels are left out. Its PAW file is pslibrary's, regenerated with an added f projector that was set by agreement with VASP.", "The gap in r²SCAN+rVV10 is usually too narrow, but the 4f levels that are left out, above all Pr's and Tb's, can really lie inside a wide gap, and make the real one narrower still."], "caution": "Some of these results are doubtful; see the notes after them.", "structure": {"cell": {"a": 6.009, "b": 8.525, "c": 8.834, "alpha": 110.58, "beta": 111.28, "gamma": 90.95}, "sites": [["Ho", "2i", 0.193, 0.148, 0.3145], ["H", "2i", -0.0153, 0.8385, 0.3999], ["H", "2i", 0.173, 0.7753, 0.5362], ["H", "2i", 0.2834, 0.8647, 0.9704], ["H", "2i", 0.2483, 0.5192, 0.1713], ["H", "2i", 0.3116, 0.7771, 0.7879], ["C", "2i", 0.1805, 0.2054, 0.9366], ["C", "2i", 0.3516, 0.3553, 0.9701], ["C", "2i", 0.3619, 0.5112, 0.0981], ["C", "2i", 0.3876, 0.5358, 0.5102], ["C", "2i", 0.4921, 0.3432, 0.8712], ["C", "2i", 0.4935, 0.8225, 0.2604], ["O", "2i", 0.0225, 0.8223, 0.5105], ["O", "2i", 0.0407, 0.1197, 0.7788], ["O", "2i", 0.1803, 0.1727, 0.0638], ["O", "2i", 0.1981, 0.818, 0.8421], ["O", "2i", 0.191, 0.4382, 0.4283], ["O", "2i", 0.4144, 0.9367, 0.204], ["O", "2i", 0.4532, 0.1667, 0.5855], ["O", "2i", 0.4253, 0.6913, 0.6089]], "relaxed_in": "r²SCAN+rVV10", "starting_structure": "a measured one from the Crystallography Open Database"}, "values": {"stable_charges": null, "transition_levels": null, "formation_energy_with_fermi_level_at_valence_band_top_eV": null, "formation_energy_with_fermi_level_in_mid_gap_eV": null}, "ground_state": {"method": "r²SCAN+rVV10", "program": "our DFT code", "energy_above_hull_meV_per_atom": 83, "magnetic_order_without_4f_moments": "none"}, "notes_on_the_results": {"notes": ["Charges from +2 to −2 were calculated, in a supercell of 120 atoms whose images lie 9.9 Å apart. There, at one mean-value k-point, away from Γ, VASP relaxed 17 defect structures with PBEsol, and then, with r²SCAN+rVV10, the best at each charge that the defect held. A relaxation stops, often at its first step in the second functional, once it is predicted to gain under 4 meV more in the first or 8 meV in the second, and that gain is counted. One that runs out of steps may have up to 50 meV left. The size correction (after Kumagai and Oba) uses a static permittivity of 4.2 to 6.7 by axis. Of three sites it is on the one that is lowest at a charge of 0, by 1.43 and 1.50 eV in PBEsol. Its other charges were started only there, and on another site its levels may differ. Of the eight sites that O has, only three were calculated.", "The band edges are HSE06's, by our DFT code, 4.7 eV apart. Aligned by the mean electrostatic potential, HSE06's valence-band top lies 0.67 eV below r²SCAN+rVV10's, and its conduction-band bottom 0.42 eV above r²SCAN+rVV10's, whose gap is 3.61 eV with the supercell's settings. The 4f electrons of Ho are held in the core, so any band edge, level or trapping that they would bring is left out. Unless it is said below, a deep level stays put while those edges move, so its depth changes by that edge's shift.", "The defect's levels aren't settled, since at a charge of +1 a run didn't finish or didn't settle.", "The study goes on without counting those runs of the defect, so none of the numbers below is settled. As the Fermi level rises through the gap, the defect's charge goes from +2 to 0. (+2/0) lies 2.02 eV above the valence-band top and 2.69 eV below the conduction-band bottom. It takes more than one electron at once (negative U), and there the charge +1 lies 0.88 eV higher.", "At a charge of 0, its 2 nearest H (at first 0.98 Å away) move about 0.55 Å inwards, and two H have formed a bond of 0.74 Å. At a charge of +2, one H atom nearby moves 1.4 Å away from the site, and then has 1 O at 1.00 Å, while one other H atom moves 0.7 Å away from the site, and 4 atoms have between them formed 2 H–O bonds of 1.00 Å.", "Formation energy, not settled: 1.54 eV with the Fermi level in mid-gap (−2.49 eV at the valence-band top and 1.54 eV at the conduction-band bottom), with a chemical potential, counted from the element at 0 K, of −2.08 eV for O, in equilibrium with elemental C, solid CO₂ from the Materials Project and solid H₂O from the Materials Project. By these energies the crystal can't form from H₂ and O₂ at 1000 K and 1 bar (−0.71 eV for H and −1.10 eV for O), so, of the growths that its competing phases allow, the one that needs the least of those gases is taken, whether or not it is the best. Where the energy is below zero, the defect would form until it had moved the Fermi level. These energies put the crystal 83 meV per atom above its competing phases of other formulas, so it is taken as level with them, which narrows the chemical potentials' range or fixes them.", "At a charge of +1 at least one starting structure didn't settle, or rearranged the whole cell, and is left out."]}, "run_times": {"this_property": ["Our DFT code, r²SCAN single point, 2 runs (40 atoms): 5 s (36 k-points) and 14 s (120 k-points) on 16 vCPUs (AMD EPYC).", "Our DFT code, r²SCAN single point with band energies, 3 runs (40 atoms): from 9 s (36 k-points, bands at 37 k-points) to 13 s (60 k-points, bands at 4 k-points) on 16 vCPUs, summing to 34 s.", "Our DFT code, HSE06 single point with band energies (40 atoms, 18 k-points, bands at 3 k-points): 2.4 min on 16 vCPUs (Intel Xeon).", "Our DFT code, r²SCAN DFPT Γ-point phonons, permittivity and Born charges with their ground state (40 atoms, 36 k-points): 29 min on 16 vCPUs (AMD EPYC).", "pydefect, finite-size charge corrections, 12 runs: 2 to 3 s each on 4 vCPUs (AMD EPYC), summing to 28 s.", "Its runs, timed or not, include those on the perfect crystal, and any on an element, but not those behind its hull of competing phases."]}}